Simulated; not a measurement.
{"what": "The passage of one Ru atom through monolayer h-BN with a Stone–Wales defect.", "series": ["Metals through monolayer h-BN with a Stone–Wales defect (the metal changes)", "Ru through openings in monolayer h-BN (the opening changes)", "Ru through sheets with a Stone–Wales defect (the sheet changes)"], "method": "Plane-wave PAW DFT in our DFT code, with a smooth cutoff about 510 eV, Gaussian smearing of 0.01 eV, a dipole correction and a search for lower electronic states at each minimum and top. Structures, and every value that names no other method, are from r²SCAN+rVV10 on Γ alone, at its own lattice constant. The values of HSE06+rVV10, rev-vdW-DF2, RPBE are single points at those structures, and not their own minima or saddles. HSE06's rVV10 has our DFT code's own fitted damping. RPBE has no dispersion. The periodic cell is neutral, with one guest, and the sheet free-standing, with no substrate, metal film or field. Energies are static, with no zero-point or thermal terms, and with collinear spin and no spin–orbit coupling.", "search": "The learned potential PET-MAD-S 1.6 proposed the structures: it dropped the atom on up to ten spots of each face (or of one, where they're alike) and put it at 16 random places in the sheet, all within 2.5 Å of the defect's middle, and relaxed 15 ways through, of which 3 had their minima relaxed in DFT. The minima and tops given here were then relaxed in r²SCAN+rVV10, with every atom free and the cell fixed, the tops by a climbing elastic band. The atom was also dropped into the widest channel in r²SCAN+rVV10 itself. The path is the lowest over all those hops, which may be joined through copies by symmetry. Hops that looked far lower than the highest weren't climbed. No path was tried on which the atom stays behind in place of one of the sheet's, so a lower route may exist.", "lab_check": "The barriers are unchecked, as we found no measured one for a metal's passage through a known opening. Against related measurements, mostly on supported sheets or bulk crystals, r²SCAN+rVV10 missed two of our marks. Taking a top under the free atom's energy plus 0.3 eV as passable, it gave 4 of 5 reported outcomes (3 of them inferred with DFT's help), but not the only one that was blocked, Au at bilayer silica. For K on graphene it gave a binding 46% (0.46 eV) stronger, and a height just over 7% lower, than those on graphite, against marks of 25% and 7%. It met our marks on 6 bond lengths in graphene's holes (1.2% off on average; 4 are EXAFS fits of N-doped carbon powders) and on adatoms' sites and magnetism (5 of 6 right, but not Co's site).", "known_errors": "The search can miss a lower path or minimum. A second one, with other random starts and twice the effort, moved 5 of 58 random cases' barriers by over 0.1 eV: one down by 0.4 eV (53%), and four up by 8 to 14%. Another learned potential led DFT to a barrier over 0.1 eV lower in 2 of 27 (by 4 to 5%), and to such a deeper minimum in 1 of 28 (by 7% of its binding). Cells about twice as large moved 10 barriers by 0.05 eV on average (1.5% of their mean, but 45% of the smallest), and their binding energies by up to 7%, though the cases that depend most on the k-mesh weren't among them. In 4 cases VASP, on the same structures, differed by up to 0.02 eV in the barrier (at most 8%) and up to 0.13 eV in the binding energy (29% of that one).", "definitions": "A minimum counts if the guest has pulled none of the sheet's atoms from its place and lies within 3.3 Å of the defect's axis, or else only where no other was found. A landing is the lowest such one that an atom dropped from that side relaxed into, which can lie within the sheet, or at which the proposed paths stopped at over 0.5 Å from the middle on that side, if the way from there has the same top. A barrier is the path's top over that landing, so it leaves out the energy to get away again afterwards. The binding energy is the free atom's and the empty sheet's, less that of the deepest minimum that counts, which needn't lie on the path. A height is over the sheet's middle plane, as that lies about the atom. The solid metal is hcp Ru.", "empty_sheet": {"cell": "B36N36", "unstrained_lattice_constant_A": 2.499, "faces_are_alike": false, "widest_straight_channel_radius_to_the_nuclei_A": 1.52, "buckling_A": 1.64, "cell_moment_muB": {"r²SCAN+rVV10": 0.0, "HSE06+rVV10": 0.0, "rev-vdW-DF2": 0.0, "RPBE": 0.0}, "highest_filled_and_lowest_empty_level_from_the_upper_vacuum_eV": {"r²SCAN+rVV10": [-5.66, -1.74], "HSE06+rVV10": [-6.22, -1.52]}, "about": "This is the lowest form that was found from starts near the plain cut. One whose atoms have hopped to other sites could be lower.", "largest_move_as_the_opening_relaxed_A": 0.89}, "free_atom_moment_muB": {"r²SCAN+rVV10": 4.0, "HSE06+rVV10": 4.0, "rev-vdW-DF2": 4.0, "RPBE": 4.0}, "outcome": "In the atom's deepest minimum the rotated bond has turned back, so the defect is gone, which gains the sheet alone 7.2 eV in r²SCAN+rVV10. The lowest path that was found goes by way of that healed sheet, so its top is no barrier for passing through the defect, and neither that nor a binding energy is given.", "landing_from_above": {"height_A": 1.6, "nearest_neighbours_A": {"B": [1.85, 2.05, 2.09], "N": [2.11]}, "guest_hirshfeld_moment_muB": 0.0, "guest_bader_charge_e": -0.35, "sheet_bonds_opened": ["B–B from 1.69 to 2.28 Å"], "largest_move_of_a_sheet_atom_A": 1.58, "cell_moment_muB": {"r²SCAN+rVV10": 0.0, "HSE06+rVV10": 0.0, "rev-vdW-DF2": 0.0, "RPBE": 0.0}, "highest_filled_and_lowest_empty_level_from_the_upper_vacuum_eV": {"r²SCAN+rVV10": [-4.57, -2.74], "HSE06+rVV10": [-5.19, -2.42]}}, "landing_from_below": {"height_A": -1.83, "nearest_neighbours_A": {"B": [1.95, 2.04, 2.42]}, "guest_hirshfeld_moment_muB": 1.72, "guest_bader_charge_e": -0.21, "largest_move_of_a_sheet_atom_A": 0.56, "cell_moment_muB": {"r²SCAN+rVV10": 2.0, "HSE06+rVV10": 2.0, "rev-vdW-DF2": 2.0, "RPBE": 2.0}, "highest_filled_and_lowest_empty_level_from_the_upper_vacuum_eV": {"r²SCAN+rVV10": [-4.55, -2.83], "HSE06+rVV10": [-4.89, -2.45]}}, "deepest_minimum": {"height_A": 1.8, "nearest_neighbours_A": {"B": [2.29, 2.29, 2.3], "N": [2.35, 2.36, 2.36]}, "guest_hirshfeld_moment_muB": 1.86, "guest_bader_charge_e": 0.23, "sheet_bonds_opened": ["B–B from 1.69 to 2.51 Å", "N–N from 1.45 to 2.52 Å"], "sheet_bonds_made": ["B–N from 2.47 to 1.46 Å", "B–N from 2.64 to 1.45 Å"], "largest_move_of_a_sheet_atom_A": 1.07, "cell_moment_muB": {"r²SCAN+rVV10": 2.0, "HSE06+rVV10": 2.0, "rev-vdW-DF2": 2.0, "RPBE": 2.0}, "highest_filled_and_lowest_empty_level_from_the_upper_vacuum_eV": {"r²SCAN+rVV10": [-4.09, -2.73], "HSE06+rVV10": [-4.75, -2.45]}}, "top_of_the_path": {"nearest_neighbours_A": {"N": [2.11], "B": [2.16, 2.28]}, "guest_bader_charge_e": 0.25, "largest_move_of_a_sheet_atom_A": 0.58, "cell_moment_muB": {"r²SCAN+rVV10": 2.0, "HSE06+rVV10": 2.0, "rev-vdW-DF2": 2.0, "RPBE": 2.0}, "highest_filled_and_lowest_empty_level_from_the_upper_vacuum_eV": {"r²SCAN+rVV10": [-4.52, -3.09], "HSE06+rVV10": [-5.22, -2.77]}, "energy_of_bending_the_sheet_alone_eV": 0.96}, "path": {"about": "From above to below, in r²SCAN+rVV10. Energies count from the landing from above, and the images' include the smearing's entropy.", "steps": [{"minimum_eV": 0.0, "height_A": 1.6, "nearest_neighbours_A": {"B": [1.85, 2.05, 2.09], "N": [2.11]}}, {"hop": "climbed", "top_eV": 0.41, "images_height_A": [1.6, 1.58, 1.83, 2.03, 1.91, 1.83, 2.03, 1.82, 1.8], "images_eV": [0.0, 0.41, -4.03, -5.35, -5.68, -5.85, -5.53, -5.84, -5.88], "images_cell_moment_muB": [0.0, 0.0, 2.0, 2.0, 2.0, 2.0, 2.0, 2.0, 2.0], "its_dips_relaxed": [{"minimum_eV": -5.88, "height_A": 1.8, "nearest_neighbours_A": {"B": [2.29, 2.29, 2.29], "N": [2.36, 2.36, 2.36]}}]}, {"minimum_eV": -5.88, "height_A": 1.8, "nearest_neighbours_A": {"B": [2.29, 2.29, 2.3], "N": [2.35, 2.36, 2.36]}}, {"hop": "not climbed, as it looked far lower than the highest"}, {"minimum_eV": -0.88, "height_A": 1.35, "nearest_neighbours_A": {"B": [1.92, 2.24], "N": [1.93, 1.94]}}, {"hop": "climbed", "top_eV": -0.33, "images_height_A": [1.35, 1.19, 1.06, 0.41, -0.53, -0.45, -0.06], "images_eV": [-0.88, -0.77, -0.6, -0.33, -0.89, -0.83, -0.86], "images_cell_moment_muB": [0.0, 0.0, 2.0, 2.0, 2.0, 2.0, 2.0], "its_dips_relaxed": [{"minimum_eV": -0.9, "height_A": -0.53, "nearest_neighbours_A": {"N": [1.9, 1.96, 2.21], "B": [1.99, 2.27]}}]}, {"minimum_eV": -0.86, "height_A": -0.06, "nearest_neighbours_A": {"N": [1.95, 1.95, 2.12], "B": [2.06, 2.2, 2.46]}}, {"hop": "climbed", "top_eV": -0.79, "images_height_A": [-0.06, -0.38, -0.52, -0.84, -1.18], "images_eV": [-0.86, -0.82, -0.89, -0.79, -1.15], "images_cell_moment_muB": [2.0, 2.0, 2.0, 2.0, 2.0], "its_dips_relaxed": [{"minimum_eV": -0.89, "height_A": -0.54, "nearest_neighbours_A": {"N": [1.9, 1.96, 2.21], "B": [1.99, 2.28]}}]}, {"minimum_eV": -1.15, "height_A": -1.18, "nearest_neighbours_A": {"N": [1.9, 1.95, 2.2], "B": [1.98]}}, {"hop": "climbed", "top_eV": 0.42, "images_height_A": [-1.18, -1.19, -1.6, -2.0, -2.04, -1.8, -1.92, -1.85, -1.8], "images_eV": [-1.15, -1.0, 0.42, -0.39, -0.42, -0.1, -4.38, -5.79, -5.88], "images_cell_moment_muB": [2.0, 2.0, 2.0, 2.0, 2.0, 2.0, 2.0, 2.0, 2.0], "its_dips_relaxed": [{"minimum_eV": -0.44, "height_A": -2.07, "nearest_neighbours_A": {"N": [1.91, 1.93]}}]}, {"minimum_eV": -5.88, "height_A": -1.8, "nearest_neighbours_A": {"B": [2.29, 2.29, 2.29], "N": [2.36, 2.36, 2.36]}}, {"hop": "climbed", "images_height_A": [-1.8, -1.81, -1.95, -1.83, -1.91], "images_eV": [-5.88, -5.87, -3.65, 1.35, 1.19], "images_cell_moment_muB": [2.0, 2.0, 2.0, 2.0, 2.0]}, {"minimum_eV": 1.19, "height_A": -1.91, "nearest_neighbours_A": {"N": [2.2], "B": [2.2, 2.27]}}, {"hop": "climbed", "top_eV": 1.3, "images_height_A": [-1.91, -1.92, -2.18, -2.27, -2.1, -2.01, -2.2, -2.14, -1.83], "images_eV": [1.19, 1.29, 1.3, 1.28, 1.14, 0.61, 0.16, 0.04, -0.01], "images_cell_moment_muB": [2.0, 2.0, 2.0, 2.0, 2.0, 2.0, 2.0, 2.0, 2.0]}, {"minimum_eV": -0.01, "height_A": -1.83, "nearest_neighbours_A": {"B": [1.95, 2.04, 2.42]}}], "crosses_this_far_from_the_axis_A": 0.4, "higher_paths_tops_eV": [1.51, 2.6, 2.64]}, "structures": {"about": "Cartesian positions in Å, from r²SCAN+rVV10, of the guest and of 24 of the sheet's atoms about its way.", "cell": [[14.996, 0.0, 0.0], [-7.498, 12.987, 0.0], [0.0, 0.0, 14.0]], "empty": ["B -0.38 -0.44 -0.41", "N 0.29 0.62 0.12", "B -1.72 2.45 0.18", "N -0.36 1.90 0.38", "N -1.79 3.93 0.28", "B 0.43 -1.92 -0.59", "N 1.75 -2.51 -0.36", "B 1.76 0.66 0.34", "N 2.94 -0.26 0.14", "B 0.75 2.72 0.72", "N 1.98 1.99 0.79", "B -0.60 4.75 0.47", "N 0.67 4.13 0.76", "B 2.96 -1.73 -0.09", "B 4.28 0.40 0.23", "B 3.22 2.64 0.67", "N -4.33 -0.40 -0.32", "N -3.21 -2.63 -0.62", "B -3.01 0.27 -0.32", "N -1.82 -0.55 -0.58", "B -4.26 2.45 -0.03", "N -2.97 1.72 -0.06", "B -1.95 -1.98 -0.74", "N -0.71 -2.74 -0.86"], "landing_from_above": ["Ru 0.91 -0.15 1.93", "B -0.75 -0.12 1.10", "N 0.10 0.52 0.10", "B -1.77 2.45 0.04", "N -0.41 1.87 -0.04", "N -1.81 3.92 -0.10", "B 0.63 -1.93 0.97", "N 1.86 -2.56 0.46", "B 1.78 0.53 0.16", "N 3.02 -0.33 -0.03", "B 0.75 2.67 -0.20", "N 1.96 1.94 -0.14", "B -0.60 4.71 -0.26", "N 0.68 4.07 -0.37", "B 3.06 -1.78 0.15", "B 4.31 0.37 -0.15", "B 3.19 2.60 -0.29", "N -4.40 -0.40 0.20", "N -3.17 -2.59 0.26", "B -3.16 0.29 0.43", "N -2.07 -0.52 0.90", "B -4.31 2.47 0.07", "N -3.04 1.73 0.20", "B -1.96 -1.94 0.65", "N -0.66 -2.61 0.70"], "landing_from_below": ["Ru 1.05 -0.26 -2.01", "B -0.53 -0.17 -0.87", "N 0.18 0.53 0.15", "B -1.75 2.43 0.20", "N -0.41 1.85 0.43", "N -1.80 3.91 0.30", "B 0.61 -1.97 -0.98", "N 1.82 -2.57 -0.40", "B 1.71 0.60 0.15", "N 2.94 -0.31 0.01", "B 0.73 2.68 0.61", "N 1.95 1.95 0.55", "B -0.60 4.72 0.45", "N 0.67 4.09 0.66", "B 3.01 -1.78 -0.15", "B 4.28 0.39 0.08", "B 3.20 2.61 0.46", "N -4.36 -0.39 -0.33", "N -3.17 -2.60 -0.47", "B -3.08 0.29 -0.41", "N -1.93 -0.49 -0.81", "B -4.29 2.46 -0.03", "N -3.01 1.73 -0.09", "B -1.93 -1.93 -0.74", "N -0.66 -2.65 -0.78"], "deepest_minimum": ["Ru 0.62 1.07 1.77", "B -0.64 0.35 0.00", "N 0.62 -0.37 -0.09", "B -1.89 2.53 -0.02", "N -0.63 1.81 -0.08", "N -1.88 3.97 0.00", "B 0.62 -1.82 -0.03", "N 1.88 -2.53 -0.01", "B 1.89 0.35 0.00", "N 3.14 -0.37 -0.01", "B 0.62 2.54 0.00", "N 1.88 1.81 -0.08", "B -0.62 4.70 0.00", "N 0.62 3.99 -0.01", "B 3.13 -1.81 -0.01", "B 4.38 0.36 0.00", "B 3.14 2.53 -0.02", "N -4.38 -0.36 0.00", "N -3.13 -2.53 0.00", "B -3.13 0.36 0.00", "N -1.89 -0.37 -0.01", "B -4.38 2.53 0.01", "N -3.13 1.80 0.00", "B -1.88 -1.81 -0.01", "N -0.63 -2.53 -0.01"], "top_of_the_path": ["Ru -0.66 1.40 -1.57", "B -0.29 -0.36 -0.38", "N 0.29 0.42 0.66", "B -1.74 2.44 0.16", "N -0.37 1.82 0.48", "N -1.81 3.93 0.23", "B 0.46 -1.88 -0.58", "N 1.76 -2.49 -0.30", "B 1.77 0.59 0.62", "N 2.96 -0.29 0.35", "B 0.77 2.70 0.61", "N 1.99 1.99 0.77", "B -0.61 4.73 0.33", "N 0.67 4.10 0.52", "B 2.98 -1.74 0.03", "B 4.29 0.39 0.33", "B 3.22 2.63 0.56", "N -4.34 -0.40 -0.23", "N -3.19 -2.59 -0.58", "B -3.04 0.27 -0.20", "N -1.82 -0.50 -0.50", "B -4.29 2.46 0.06", "N -3.03 1.71 0.06", "B -1.93 -1.93 -0.70", "N -0.70 -2.68 -0.82"]}, "run_times": ["relaxation with r²SCAN+rVV10 in our DFT code (2 atoms): 4 s on 8 vCPUs (AMD EPYC).", "starting structures, relaxed by the learned potential PET-MAD-S 1.6 (72 atoms): 128 s on 4 vCPUs (AMD EPYC).", "r²SCAN+rVV10 relaxations in our DFT code, with searches for lower electronic states, 40 runs (72 to 73 atoms): 30 to 421 s each on 16 vCPUs (AMD EPYC, Intel Xeon).", "a search for resting places and paths, by the learned potential PET-MAD-S 1.6 (73 atoms): 2,703 s on 8 vCPUs (AMD EPYC).", "r²SCAN+rVV10 climbing elastic band in our DFT code, with a search for lower electronic states at its top, 16 runs (73 atoms): 275 to 2,085 s each on 16 vCPUs (AMD EPYC).", "single points in our DFT code, with searches for lower electronic states, by r²SCAN+rVV10, rev-vdW-DF2, RPBE, 6 runs (1 to 73 atoms): 44 to 184 s each on 16 vCPUs (AMD EPYC, Intel Xeon).", "HSE06+rVV10 single point in our DFT code, started from r²SCAN+rVV10's, with searches for lower electronic states, 4 runs (73 atoms): 22 to 37 s each on one H100.", "single points in our DFT code, with searches for lower electronic states, by r²SCAN+rVV10 (72 atoms): 20 s on 16 vCPUs (AMD EPYC).", "HSE06+rVV10 single point in our DFT code, started from r²SCAN+rVV10's, with searches for lower electronic states, 2 runs (1 to 72 atoms): 16 to 19 s each on one H200.", "r²SCAN+rVV10 relaxation of the solid metal in our DFT code (2 atoms): 12 s on 8 vCPUs (AMD EPYC)."]}